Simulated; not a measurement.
{"formula": "ScRu2In", "space_group": "Cm", "property": "relaxed structure and formation energy", "method": {"name": "r²SCAN", "program": "dft", "known_error": "On alloys and other crystals with few anions or none in our tests, it missed measured formation enthalpies by 0.05 eV per atom and volumes by 1.5% on average. Its competing phases and elements may have used any of our builds. Put on one zero, their energies agreed within 0.13 meV per atom in nine of ten, but about one magnetic run in fifty ended in another state."}, "notes": ["The hull is built from a list of measured and predicted phases of these elements, in the same method. Most of those were relaxed by a learned potential and then loosely by DFT, which in a few left the potential's cell as it was.", "In our tests the cohesive energies of 22 transition metals missed by 0.4 eV per atom on average, and a compound carries its elements' errors in proportion.", "The states at the Fermi level are averaged over about 0.1 eV.", "A label such as Ru1 counts that element's sites, in the structure's order.", "The formation energy is relative to hcp Sc (ferromagnetic in r²SCAN, unlike the real metal; the moments lower that metal by about 40 meV per Sc atom), hcp Ru and tetragonal In."], "structure": {"cell": {"a": 10.124, "b": 3.114, "c": 4.519, "beta": 111.14}, "sites": [["Sc", "2a", 0, 0, 0], ["Ru", "2a", 0.2436, 0, 0.8223], ["Ru", "2a", 0.5238, 0, 0.5038], ["In", "2a", 0.7766, 0, 0.3444]], "relaxed_in": "r²SCAN", "before_relaxation": {"source": "a calculated one from the Alexandria database", "space_group": "Cm", "cell": {"a": 10.195, "b": 3.123, "c": 4.568, "beta": 111.11}, "sites": [["Sc", "2a", 0, 0, 0], ["Ru", "2a", 0.2433, 0, 0.826], ["Ru", "2a", 0.5239, 0, 0.5041], ["In", "2a", 0.7762, 0, 0.3477]]}}, "values": {"formation_energy_eV_per_atom": -0.296, "energy_above_hull_meV_per_atom": 86, "cohesive_energy_eV_per_atom": 5.05, "band_gap_eV": 0.0, "states_at_fermi_level_per_eV_per_atom": 0.43, "unenhanced_sommerfeld_coefficient_mJ_per_K2_per_mol_of_atoms": 1.02, "density_g_per_cm3": 9.05, "volume_Å3_per_atom": 16.61, "magnetic_order": "none", "dimensions_of_bonding": 3, "is_polar": true, "nearest_neighbours_Å": {"Ru–Ru": 2.67, "Sc–Ru": 2.7, "Ru–In": 2.74}, "neighbours": {"Sc": "7 Ru at 2.70 to 2.88 Å, 4 In (1 at 3.01, 2 at 3.09 and 1 at 3.17 Å) and 2 Sc at 3.11 Å", "Ru1": "4 Ru (2 at 2.67 and 2 at 3.11 Å), 4 In (2 at 2.74 and 2 at 2.78 Å) and 3 Sc (1 at 2.86 and 2 at 2.88 Å)", "Ru2": "4 Ru (2 at 2.67 and 2 at 3.11 Å), 4 Sc (2 at 2.70 and 2 at 2.81 Å) and 3 In (2 at 2.81 and 1 at 2.90 Å)", "In": "7 Ru at 2.74 to 2.90 Å, 4 Sc (1 at 3.01, 2 at 3.09 and 1 at 3.17 Å) and 2 In at 3.11 Å"}, "lowest_mixture_of_other_formulas": [{"formula": "ScRu2", "space_group": "P6_3/mmc", "share_of_atoms": 0.577, "formation_energy_eV_per_atom": -0.404, "structure_is_from": "the Materials Project"}, {"formula": "RuIn3", "space_group": "P4_2/mnm", "share_of_atoms": 0.308, "formation_energy_eV_per_atom": -0.243, "structure_is_from": "the Materials Project"}, {"formula": "Sc3Ru2In", "space_group": "P4/mmm", "share_of_atoms": 0.115, "formation_energy_eV_per_atom": -0.643, "structure_is_from": "OQMD"}], "energy_above_that_mixture_meV_per_atom": 86}, "notes_on_the_results": {"notes": ["DFT reaches this structure both by itself and after a learned potential has taken the relaxation's first steps. No distortion of lower symmetry was looked for, except any that an order of spins or orbitals brings, so the crystal may be unstable against one.", "Another structure of this formula, one built by analogy with a form of ScRu₂Ga, in space group Fm-3m, lies 9 meV per atom below the crystal. That structure has a formation energy of −0.305 eV per atom and 16.4 Å³ per atom, and is listed with 4 atoms in its primitive cell. On its own mesh of k-points, that structure's gap is zero in r²SCAN.", "No lower state came from starting with parallel spins."]}, "run_times": {"relaxation_and_ground_state": ["The learned potential PET-MAD, first guess at the structure, which DFT may not use (4 atoms): 10 s on 4 vCPUs (AMD EPYC).", "r²SCAN single point, 5 runs (4 atoms): from 11 s (512 k-points, light settings) to 23 s (512 k-points, spin-polarised, light settings) on 4 vCPUs (Intel Xeon), summing to 93 s.", "r²SCAN relaxation, 2 runs (4 atoms): 14 s (243 k-points, 5 steps) and 35 s (576 k-points, 8 steps) on 4 vCPUs (Intel Xeon).", "r²SCAN relaxation (4 atoms, 3,456 k-points, 5 steps): 37 s on 16 vCPUs (Intel Xeon).", "r²SCAN single point with band energies (4 atoms, 800 k-points, bands at 848 k-points): 24 s on 16 vCPUs (Intel Xeon).", "Together these used 26 vCPU-minutes."]}}